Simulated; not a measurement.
{"formula": "MgGa2Te2Se2", "space_group": "P1", "property": "lattice thermal conductivity", "of": {"temperature_K": 300}, "method": {"name": "the phonons' Boltzmann equation with three-phonon, four-phonon and isotope scattering, and wave-like tunnelling between branches, on forces from r²SCAN+rVV10", "program": "The DFT code, phono3py 4.13 and FourPhonon 1.3, with our own scripts for the force constants", "known_error": "In our test of r²SCAN near 300 K on 44 crystals that are bonded in three dimensions, it lay typically 13% above single crystals' measured values and 50% above polycrystals', and one in ten was off by a factor of 2."}, "notes": ["Te and Se are ordered here on sites with like surroundings, over which a real sample may mix them at random. The conductivity is the ordered model's. Scattering by disorder is left out, so the disordered alloy's may be several times lower, above all where it mixes unlike masses.", "The conductivity is a mean over directions, for the perfect lattice as it is at 0 K, whether or not that survives to this temperature.", "The force constants were fitted to the forces in 296 randomly displaced supercells, with Born charges found by perturbation theory with r²SCAN.", "The strongest bonds set the cubic forces' share, which says little of a loosely held atom.", "The carriers' medians are weighted by the heat that each mode carries, and that of the free path needn't be the product of the other two. These medians follow whichever modes still carry the heat, so more scattering can raise them.", "Branches are counted from the lowest at each wavevector.", "The phonons' mesh has 1,859 wavevectors, and a listed mode's share of the heat is that of all its equivalent wavevectors together. The modes nearest Γ also stand for the longer waves that the mesh misses, so their shares, and those of the lowest frequencies, depend on the mesh.", "Tunnelling between branches is in the conductivity, and is left out of the shares of the heat and of the medians.", "The grains' walls are taken to scatter every phonon. The values by axis within one grain include tunnelling.", "An element's sites are numbered in the order in which the structure lists them.", "Wavevectors q are in the reciprocal axes of the conventional cell.", "The values leave out spin–orbit coupling.", "The remaining notes are on the crystal's structure and ground state.", "The gap in r²SCAN+rVV10 is typically 20 to 30% too narrow, by our tests.", "With spin–orbit coupling a gap in r²SCAN+rVV10 is usually too narrow, so it needn't be nearer the real one than the gap without."], "structure": {"cell": {"a": 5.917, "b": 5.981, "c": 6.946, "alpha": 114.32, "beta": 114.44, "gamma": 90.2}, "sites": [["Mg", "1a", 0, 0, 0], ["Ga", "1a", 0.2718, 0.7746, 0.497], ["Ga", "1a", 0.4998, 0.5415, 0.995], ["Te", "1a", 0.1136, 0.16, 0.7195], ["Te", "1a", 0.8678, 0.4167, 0.2758], ["Se", "1a", 0.4026, 0.8986, 0.2599], ["Se", "1a", 0.613, 0.6293, 0.7308]], "relaxed_in": "r²SCAN+rVV10", "starting_structure": "a calculated one from the Open Quantum Materials Database"}, "values": {"conductivity_W_per_m_K": 5.2, "conductivity_by_axis_W_per_m_K": {"a": 4.3, "b": 4.6, "c": 6.3}, "principal_conductivities_W_per_m_K": [4.3, 4.5, 6.8], "isotopically_pure_conductivity_W_per_m_K": 5.4, "conductivity_in_100_nm_grains_W_per_m_K": 2.8, "conductivity_by_axis_within_one_100_nm_grain_W_per_m_K": {"a": 2.3, "b": 2.5, "c": 3.4}, "frequency_below_which_heat_is_carried_in_100_nm_grains_cm-1": {"50%": 42, "90%": 86}, "percent_of_heat_by_the_lowest_three_branches_in_100_nm_grains": 73, "lattice_thermal_diffusivity_mm2_per_s": 3.8, "isochoric_heat_capacity_MJ_per_m3_K": 1.37, "heat_carriers": {"median_free_path_nm": 83, "median_speed_km_per_s": 1.8, "median_lifetime_ps": 40, "percent_of_heat_capacity_that_carries_half_the_heat": 1.2}, "frequency_below_which_heat_is_carried_cm-1": {"50%": 33, "90%": 75}, "percent_of_heat_by_frequency_cm-1": {"0 to 10": 5, "10 to 20": 18, "20 to 30": 20, "30 to 40": 20, "40 to 50": 15, "50 to 60": 7, "60 to 70": 4, "70 to 80": 4, "80 to 90": 4, "over 90": 5}, "percent_of_heat_by_branch": {"1": 32, "2": 28, "3": 24, "4": 2, "5": 2, "6": 3, "7 to 21": 8}, "modes_that_carry_the_most_heat": [{"branch": 1, "at": "q = (0, 1/13, 0)", "equivalent_wavevectors": 2, "frequency_cm-1": 9, "speed_km_per_s": 2.6, "lifetime_ps": 340, "percent_of_heat": 1.8}, {"branch": 3, "at": "q = (0, 1/13, 0)", "equivalent_wavevectors": 2, "frequency_cm-1": 16, "speed_km_per_s": 3.3, "lifetime_ps": 190, "percent_of_heat": 1.6}, {"branch": 3, "at": "q = (1/13, 0, 0)", "equivalent_wavevectors": 2, "frequency_cm-1": 17, "speed_km_per_s": 3.6, "lifetime_ps": 140, "percent_of_heat": 1.4}, {"branch": 1, "at": "q = (1/13, 0, 0)", "equivalent_wavevectors": 2, "frequency_cm-1": 9, "speed_km_per_s": 2.4, "lifetime_ps": 290, "percent_of_heat": 1.3}, {"branch": 3, "at": "q = (0, 0, 1/11)", "equivalent_wavevectors": 2, "frequency_cm-1": 18, "speed_km_per_s": 3.5, "lifetime_ps": 120, "percent_of_heat": 1.1}, {"branch": 3, "at": "q = (0, 1/13, −1/11)", "equivalent_wavevectors": 2, "frequency_cm-1": 22, "speed_km_per_s": 4.0, "lifetime_ps": 86, "percent_of_heat": 1.1}, {"branch": 1, "at": "q = (1/13, 0, −1/11)", "equivalent_wavevectors": 2, "frequency_cm-1": 8, "speed_km_per_s": 1.7, "lifetime_ps": 450, "percent_of_heat": 1.1}, {"branch": 3, "at": "q = (1/13, 0, −1/11)", "equivalent_wavevectors": 2, "frequency_cm-1": 20, "speed_km_per_s": 3.7, "lifetime_ps": 87, "percent_of_heat": 1.0}], "heat_capacity_weighted_anharmonic_linewidth_percent_of_frequency": 0.88, "cubic_forces_at_classical_thermal_displacements_percent_of_harmonic": 19, "four_phonon_percent_of_heat_carrying_phonons_scattering": 8, "tunnelling_percent_of_conductivity": 1}, "ground_state": {"method": "r²SCAN+rVV10", "program": "dft", "energy_above_hull_meV_per_atom": 37, "magnetic_order": "none"}, "notes_on_the_results": {"notes": ["The direction of the lowest principal value lies 5° from a.", "The conductivity would be 9% higher without four-phonon scattering, and unchanged in the relaxation-time approximation.", "Our own correction for the longest sound waves, which phono3py's mesh samples poorly, gives 10% of the conductivity.", "By the fitted force constants, the lowest optical mode at Γ is 67 cm⁻¹, with 59% of its kinetic energy on Te (39% on Te2 and 20% on Te1), 21% on Se (14% on Se1) and 13% on Ga; and the lowest mode of the waves that double the cell, at q = (0, 1/2, 1/2), is 35 cm⁻¹, with 53% of its kinetic energy on Te (29% on Te1 and 24% on Te2), 26% on Ga (16% on Ga1 and 11% on Ga2) and 18% on Se (14% on Se1). Under 40 cm⁻¹ the fit can be off by tens of cm⁻¹, and can hide a weak instability. A mode can be low because its atoms are heavy, so these shares needn't show which atom is held most loosely.", "A separate calculation of its harmonic spectrum, by frozen waves, found no imaginary mode at its own wavevectors."]}, "run_times": {"this_property": ["Drawing of randomly displaced supercells: 2 s on 4 vCPUs (Intel Xeon).", "r²SCAN+rVV10 single point, 188 runs: from 6 s (35 atoms, 6 k-points) to 35 s (35 atoms, 12 k-points) on 16 vCPUs, summing to 55 min.", "r²SCAN+rVV10 single point, 112 runs: from 20 s (21 atoms, 9 k-points) to 85 s (28 atoms, 2×2×2 k-mesh) on 4 vCPUs (Intel Xeon), summing to 69 min.", "r²SCAN DFPT permittivity and Born charges with their ground state (7 atoms, 96 k-points, further k-points of its own for the field's response): 91 s on 16 vCPUs (Intel Xeon).", "phono3py and FourPhonon, phonon Boltzmann transport with three-phonon scattering and randomly sampled four-phonon processes, after a fit of force constants to given forces (7 atoms, 1,859 three-phonon q-points): 9.5 min on 16 vCPUs (Intel Xeon).", "Together these used 22 vCPU-hours."]}}